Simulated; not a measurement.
{"material": "amorphous InGaZnO₄", "defect": "Ga in place of Zn", "method": "These results are calculated by density functional theory, in the hybrid HSE06 unless a key names another functional. The film is modelled by 6 periodic cells, with no surface, which were chosen from 8 for a low energy and a wide gap. First the learned potential PET-MAD-S 1.6 quenched them from the melt at about 60 K/ps, with springs to keep hot anions from pairing. r²SCAN then aged each by keeping whichever of over 100 local disturbances lowered it, and r²SCAN+rVV10 relaxed it to zero stress. Plain r²SCAN then relaxed its atoms once more. Each site is a random Zn atom of a cell. The film only relaxes about the defect, and isn't melted or annealed with it, so an impurity that was there during growth may be bonded otherwise. Our plane-wave PAW DFT code relaxed each charge at fixed volume and spin, first in r²SCAN (500 eV) from distorted starts and from the neighbouring charges' structures, and then in HSE06 (450 eV) from the best of those, at the k-point (¼, ¼, ¼), with Γ too for the band edges. Spin–orbit coupling and zero-point motion are left out. Charged cells have Kumagai and Oba's correction, and vertical levels that of Gake et al., both in our own code, with the film's dielectric constants from perturbation theory in r²SCAN, at Γ in one to three of its cells.", "known_error": "In our tests, mostly on vacancies, H and main-group guests in oxides and nitrides, a site's thermodynamic level in HSE06 moved by 0.05 eV in VASP at the same structures (root mean square), by 0.2 in a cell four times as large, and by 0.2 with 60% more starts, which moved a mean of six sites by 0.1. Most hardly moved, and a few by 1 eV or more. Those starts moved HSE06's vertical levels by 0.4 eV, and formation energies in both HSE06 and r²SCAN by 0.2, apart from two sites in Si₃N₄. Where we compared them, HSE06's gaps of such cells lay from about 1.5 eV under measured ones (SiO₂ and AlN) to about 1 over (Nb₂O₅), so whether a level near an edge is in a real film's gap isn't settled.", "check_against_measurements": "In HSE06, eleven vertical levels in amorphous oxides were 0.9 eV from measured absorption, photoemission and detrapping energies (root mean square), which misses our bar of 0.6, though an absorption also has the attraction that these leave out. The error in a change was 1.2 eV, against 2.1 for predicting none. HSE06's thermodynamic levels in two silicate glasses failed against redox potentials in melts: under 80% of pairs were in order, and changes were worse than predicting none. A melt compensates each charge and these cells don't, and the errors follow the defect's charge, by about 1 eV for each unit.", "definitions": "A level is the Fermi level at which two relaxed charges are equal in energy, whatever barrier lies between them. A vertical level keeps the atoms of its first charge, and has no attraction between electron and hole. Each method's edges are its own highest filled and lowest empty levels of the same cell with nothing added. They can be tail states, and they and the film's own traps can lie on the miscoordinated atoms that a fast quench leaves. U is the level at which a charge gains an electron less that at which it loses one. It is given only at sites where every carrier is on or beside the defect, and the spin on the Ga changes in both steps with no bond between anions made or broken, so its mean needn't be the difference of the mean levels. A carrier counts as spread if under about half of it lies in a sphere of 15 atoms' volume. So small a cell can't hold a shallow, hydrogen-like state. A state with no unpaired electron is spin-restricted. Each method has its own state of each charge, which is the lowest that it found, except that one with a spread carrier has to be 0.7 eV lower to count, and one with a carrier trapped elsewhere 0.5 eV. Charges that weren't tried can be lower, as the film itself can trap further carriers. A bond is any contact within 0.45 Å of the covalent radii's sum that no third atom bridges at over 80°. Formation energies have the Fermi level at the method's own valence edge, and exchange atoms with α-Ga and hcp Zn. They leave out what the glass itself gained, where undoing the defect shows a gain. If the Ga held all the change, its formal valence would be the charge plus 2. An atom's spin or share is that in its Voronoi cell.", "charges_tried": ["+1", "0", "−1"], "site": "1 of 6", "place_angstrom": [10.29, 5.62, 5.32], "bonds_of_the_Zn_that_was_there_in_r2scan": "O at 1.97, O at 1.97, O at 1.99, O at 2.03 Å", "the_host_cells_atoms_by_number_of_bonds_in_r2scan": {"Ga": {"4": 6, "5": 8, "6": 1}, "In": {"5": 6, "6": 9}, "O": {"2": 1, "3": 20, "4": 38, "5": 1}, "Zn": {"4": 11, "5": 3, "6": 1}}, "structure_before_relaxing_made_from_the_r2scan_host": {"lattice_angstrom": [[10.942, -0.154, -0.306], [-0.154, 10.827, 0.158], [-0.302, 0.157, 10.75]], "positions_angstrom": {"Ga1": [3.92, 10.62, 8.98], "Ga2": [4.67, 2.75, 1.48], "Ga3": [8.18, 0.43, 5.32], "Ga4": [5.01, 9.77, 6.33], "Ga5": [0.41, 10.18, 9.8], "Ga6": [4.98, 7.7, 8.51], "Ga7": [7.88, 6.59, 10.1], "Ga8": [2.89, 10.76, 1.01], "Ga9": [5.82, 5.01, 3.67], "Ga10": [0.45, 5.38, 10.34], "Ga11": [8.26, 3.6, 6.56], "Ga12": [8.92, 6.56, 2.73], "Ga13": [6.26, 7.88, 3.9], "Ga14": [7.44, 6.81, 6.64], "Ga15": [8.37, 9.06, 1.46], "In16": [-0.2, 1.94, 5.29], "In17": [5.55, 2.37, 5.08], "In18": [5.66, 10.84, 2.97], "In19": [5.35, 5.43, 0.11], "In20": [1.69, 7.91, 7.05], "In21": [1.86, 0.28, 6.72], "In22": [2.35, 1.67, 3.27], "In23": [3.07, 6.03, 2.58], "In24": [0.12, 4.09, 2.6], "In25": [2.75, 7.51, -0.29], "In26": [2.45, 4.02, 5.53], "In27": [0.57, 8.9, 2.4], "In28": [7.82, 9.44, 8.82], "In29": [8.68, 3.73, 10.2], "In30": [10.15, 1.23, 0.97], "O31": [9.84, 9.07, 9.24], "O32": [10.08, 5.34, 3.38], "O33": [4.79, 6.64, 4.02], "O34": [7.09, 9.92, 10.76], "O35": [3.82, 6.34, 9.24], "O36": [3.52, 3.52, 7.54], "O37": [9.29, 3.31, 8.1], "O38": [1.39, 9.42, 11.23], "O39": [9.79, 8.13, 3.26], "O40": [4.58, 4.26, 5.17], "O41": [9.6, 5.67, 9.81], "O42": [1.33, 4.12, 9.21], "O43": [6.87, 3.57, 4.03], "O44": [8.33, 0.29, 7.45], "O45": [0.33, 1.56, 7.42], "O46": [2.93, 1.9, 1.26], "O47": [1.66, 6.07, 0.93], "O48": [4.3, 7.04, 1.15], "O49": [4.81, 9.42, 4.46], "O50": [6.53, 3.07, 7.01], "O51": [3.78, 11.0, 7.17], "O52": [2.11, 4.25, 3.4], "O53": [8.77, 2.26, 5.42], "O54": [2.21, -0.34, 2.62], "O55": [9.93, 10.03, 1.48], "O56": [2.04, 1.89, 5.3], "O57": [8.43, 5.36, 6.09], "O58": [6.29, 0.52, 5.81], "O59": [7.02, 4.96, 10.36], "O60": [2.82, 0.84, 9.75], "O61": [5.72, 6.28, 7.21], "O62": [6.14, 7.41, 10.08], "O63": [4.22, 3.69, 10.53], "O64": [6.76, 8.94, 2.45], "O65": [2.45, 5.96, 6.43], "O66": [1.06, 6.87, 9.0], "O67": [7.18, 8.17, 5.47], "O68": [4.83, 4.52, 2.15], "O69": [5.95, 9.24, 7.88], "O70": [6.26, 1.79, 1.43], "O71": [7.18, 6.3, 3.23], "O72": [4.48, 1.68, 3.42], "O73": [1.47, 9.47, 5.53], "O74": [0.13, 1.08, 10.25], "O75": [8.47, 7.42, 11.72], "O76": [7.66, 0.65, 3.5], "O77": [-0.36, 7.47, 6.56], "O78": [9.75, 10.63, 5.23], "O79": [3.97, 8.96, 9.68], "O80": [1.44, 9.65, 8.36], "O81": [11.18, 1.84, 2.84], "O82": [5.44, 1.08, 9.13], "O83": [4.58, 10.18, 1.33], "O84": [0.31, 4.06, 5.92], "O85": [2.0, 7.68, 3.3], "O86": [8.15, 7.33, 8.29], "O87": [9.11, 3.06, 1.6], "O88": [3.84, 8.24, 6.88], "O89": [8.72, 1.49, -0.64], "O90": [0.32, 3.55, 0.58], "Zn91": [0.23, 3.51, 7.78], "Zn92": [1.79, 2.4, -0.31], "Zn93": [9.68, 1.3, 8.42], "Zn94": [5.19, 4.44, 7.19], "Zn95": [7.72, 2.47, 2.73], "Zn96": [6.65, 0.99, 10.67], "Zn97": [2.66, 5.19, 8.29], "Zn98": [6.65, 1.21, 7.69], "Zn99": [10.31, 8.85, 5.02], "Zn100": [5.57, 8.6, 0.63], "Zn101": [4.0, 2.49, 9.1], "Zn102": [2.89, 9.17, 4.14], "Zn103": [4.2, 6.64, 5.83], "Zn104": [10.15, 7.34, 8.29], "Ga105": [10.29, 5.62, 5.32]}}, "gap_in_hse06_ev": 2.77, "gap_in_r2scan_ev": 1.57, "levels": [{"charges": "+1/0", "above_valence_edge_in_hse06_ev": null, "below_conduction_edge_in_hse06_ev": null, "notes_on_hse06": ["Here there is no value, as a carrier is spread over the cell at charge 0."]}, {"charges": "0/−1", "above_valence_edge_in_hse06_ev": null, "below_conduction_edge_in_hse06_ev": null, "notes_on_hse06": ["Here there is no value, as a carrier is spread over the cell at charge 0 and −1."]}], "states_in_hse06": [{"charge": "+1", "unpaired_electrons": 0, "lowest_of_the_charges_tried_at_fermi_levels": "throughout the gap", "formation_energy_in_r2scan_ev": -2.34, "correction_included_in_hse06_ev": 0.14, "bonds_of_the_added_Ga": "O at 1.82, O at 1.86, O at 1.86, O at 1.92 Å", "unpaired_electrons_tried_in_either_method": [0], "starts": {"HSE06": 1, "r²SCAN": 6}, "largest_force_ev_per_angstrom": 0.014, "relaxed_positions_of_atoms_that_moved_over_0.15_angstrom": {"Ga2": [4.57, 2.85, 1.33], "Ga3": [8.12, 0.54, 5.04], "Ga11": [8.27, 3.51, 6.72], "Ga12": [8.83, 6.09, 2.51], "Ga15": [8.46, 8.86, 1.59], "In20": [1.65, 8.03, 6.95], "In29": [8.72, 3.82, 10.37], "In30": [10.35, 1.03, 1.06], "O32": [10.27, 5.52, 3.61], "O37": [9.26, 3.17, 8.28], "O39": [9.59, 8.0, 3.08], "O44": [8.27, 0.37, 7.93], "O49": [4.94, 9.36, 4.51], "O51": [3.89, 11.1, 7.24], "O55": [10.03, 9.87, 1.41], "O57": [8.55, 5.26, 6.2], "O59": [6.97, 4.92, 10.12], "O63": [4.12, 3.79, 10.43], "O66": [1.15, 6.92, 8.89], "O67": [7.53, 8.03, 5.34], "O69": [6.07, 9.17, 7.76], "O70": [6.07, 1.83, 1.44], "O72": [4.39, 1.37, 3.71], "O73": [1.66, 9.6, 5.53], "O75": [8.4, 7.26, 11.64], "O76": [7.69, 0.78, 3.27], "O78": [9.58, 10.53, 5.25], "O84": [0.27, 4.18, 6.08], "O87": [8.95, 4.24, 1.78], "O89": [8.59, 1.81, 0.41], "O90": [0.24, 3.49, 0.71], "Zn93": [9.83, 1.2, 8.37], "Zn95": [7.7, 2.65, 2.39], "Zn99": [9.49, 8.61, 4.94]}}, {"charge": "0", "unpaired_electrons": 1, "carriers": "some spread over the cell", "bonds_of_the_added_Ga": "O at 1.82, O at 1.86, O at 1.86, O at 1.92 Å", "atoms_with_most_spin": [{"atom": "In30", "spin": 0.04, "from_the_added_atom_angstrom": 6.3, "bonds": "O at 2.01, O at 2.03, O at 2.13, O at 2.16 Å"}], "unpaired_electrons_tried_in_either_method": [1], "starts": {"HSE06": 2, "r²SCAN": 18}, "largest_force_ev_per_angstrom": 0.023, "relaxed_positions_of_atoms_that_moved_over_0.15_angstrom": {"Ga2": [4.58, 2.84, 1.33], "Ga3": [8.11, 0.54, 5.03], "Ga11": [8.27, 3.51, 6.73], "Ga12": [8.83, 6.08, 2.51], "Ga15": [8.45, 8.85, 1.6], "In16": [-0.22, 1.79, 5.35], "In20": [1.65, 8.03, 6.95], "In21": [2.0, 0.34, 6.73], "In27": [0.57, 8.78, 2.49], "In29": [8.72, 3.82, 10.38], "In30": [10.34, 1.01, 1.08], "O32": [10.27, 5.52, 3.61], "O37": [9.26, 3.18, 8.29], "O39": [9.57, 8.0, 3.08], "O43": [6.83, 3.48, 3.91], "O44": [8.26, 0.37, 7.95], "O49": [4.94, 9.36, 4.51], "O51": [3.9, 11.09, 7.24], "O55": [10.03, 9.84, 1.39], "O57": [8.54, 5.26, 6.2], "O59": [6.97, 4.91, 10.11], "O63": [4.12, 3.79, 10.44], "O66": [1.16, 6.93, 8.87], "O67": [7.52, 8.03, 5.34], "O69": [6.08, 9.16, 7.76], "O70": [6.07, 1.83, 1.44], "O72": [4.39, 1.37, 3.71], "O73": [1.66, 9.6, 5.53], "O75": [8.39, 7.25, 11.65], "O76": [7.7, 0.77, 3.26], "O78": [9.57, 10.52, 5.27], "O84": [0.27, 4.19, 6.09], "O87": [8.94, 4.24, 1.79], "O89": [8.59, 1.8, 0.41], "O90": [0.24, 3.51, 0.71], "Zn93": [9.83, 1.21, 8.38], "Zn95": [7.71, 2.64, 2.39], "Zn97": [2.55, 5.31, 8.27], "Zn99": [9.49, 8.61, 4.94]}}, {"charge": "−1", "unpaired_electrons": 0, "carriers": "some spread over the cell", "bonds_of_the_added_Ga": "O at 1.82, O at 1.86, O at 1.86, O at 1.92 Å", "unpaired_electrons_tried_in_either_method": [0, 2], "starts": {"HSE06": 1, "r²SCAN": 32}, "largest_force_ev_per_angstrom": 0.037, "relaxed_positions_of_atoms_that_moved_over_0.15_angstrom": {"Ga2": [4.58, 2.83, 1.35], "Ga3": [8.11, 0.53, 5.03], "Ga11": [8.28, 3.5, 6.73], "Ga12": [8.83, 6.07, 2.51], "Ga15": [8.45, 8.83, 1.6], "In16": [-0.22, 1.78, 5.35], "In20": [1.65, 8.02, 6.95], "In21": [2.0, 0.34, 6.72], "In24": [0.09, 4.11, 2.75], "In27": [0.58, 8.75, 2.48], "In29": [8.73, 3.81, 10.38], "In30": [10.33, 0.97, 1.09], "O32": [10.27, 5.51, 3.61], "O37": [9.26, 3.19, 8.29], "O39": [9.56, 7.98, 3.08], "O43": [6.84, 3.47, 3.91], "O44": [8.25, 0.38, 7.97], "O49": [4.94, 9.36, 4.5], "O51": [3.91, 11.08, 7.23], "O55": [10.04, 9.8, 1.36], "O57": [8.53, 5.26, 6.19], "O59": [6.97, 4.9, 10.09], "O66": [1.17, 6.92, 8.87], "O67": [7.51, 8.03, 5.34], "O69": [6.09, 9.15, 7.75], "O70": [6.08, 1.82, 1.44], "O72": [4.4, 1.38, 3.68], "O73": [1.66, 9.59, 5.53], "O75": [8.38, 7.23, 11.64], "O76": [7.72, 0.75, 3.25], "O78": [9.56, 10.5, 5.28], "O84": [0.27, 4.19, 6.1], "O87": [8.93, 4.23, 1.79], "O89": [8.59, 1.79, 0.4], "Zn93": [9.82, 1.22, 8.39], "Zn95": [7.72, 2.63, 2.39], "Zn97": [2.55, 5.3, 8.26], "Zn99": [9.49, 8.6, 4.94]}}]}